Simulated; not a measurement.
{"formula": "Ba6Al4(B6O13)(B6O14)(BO3)2", "space_group": "P-1", "property": "relaxed structure and ground state", "method": {"name": "vdW-DF2", "program": "VASP 6.6.1", "in_general": "The crystal is relaxed with density functional theory in VASP, a plane-wave PAW code, using vdW-DF2, a nonlocal van der Waals functional, with spin. DFT starts from a learned potential's guess (PET-MAD or PET-OMat) where that lies near the starting structure, and from the starting structure too where the guess goes far. A few collinear magnetic orders are tried wherever a moment survives, and the relaxation keeps the starting symmetry unless such an order lowers it. All this is at 0 K, for perfectly ordered crystals, without zero-point energy, spin–orbit coupling or a Hubbard U. VASP gives the energies, forces and stresses, and our own optimiser moves the atoms and the cell, with the stress corrected for the finite cutoff."}, "values": {"volume_Å3_per_atom": 13.24, "density_g_per_cm3": 3.55, "formation_energy_eV_per_atom": -3.021, "band_gap_eV": 4.19, "least_direct_gap_eV": 4.19, "magnetic_order": "none"}, "structure": {"cell": {"a": 7.155, "b": 14.158, "c": 15.018, "alpha": 86.7, "beta": 88.88, "gamma": 83.57}, "sites": [["Ba", "2i", 0.04, 0.1456, 0.2419], ["Ba", "2i", 0.0496, 0.6399, 0.242], ["Ba", "2i", 0.2125, 0.9045, 0.4548], ["Ba", "2i", 0.219, 0.4083, 0.4538], ["Ba", "2i", 0.425, 0.887, 0.1744], ["Ba", "2i", 0.4357, 0.3908, 0.1712], ["Al", "2i", 0.0525, 0.592, 0.9652], ["Al", "2i", 0.0625, 0.178, 0.9576], ["Al", "2i", 0.2821, 0.6435, 0.627], ["Al", "2i", 0.2878, 0.1419, 0.6276], ["B", "2i", 0.0018, 0.6094, 0.7696], ["B", "2i", 0.0124, 0.1152, 0.7735], ["B", "2i", 0.1604, 0.6704, 0.4454], ["B", "2i", 0.1627, 0.1683, 0.4465], ["B", "2i", 0.2317, 0.366, 0.934], ["B", "2i", 0.2555, 0.8628, 0.9259], ["B", "2i", 0.4138, 0.4467, 0.6499], ["B", "2i", 0.4178, 0.1168, 0.035], ["B", "2i", 0.4241, 0.6258, 0.0352], ["B", "2i", 0.4263, 0.9454, 0.65], ["B", "2i", 0.4321, 0.723, 0.3389], ["B", "2i", 0.4306, 0.2259, 0.3388], ["B", "2i", 0.4743, 0.3728, 0.8039], ["B", "2i", 0.498, 0.1267, 0.1988], ["O", "2i", 0.0415, 0.367, 0.1417], ["O", "2i", 0.0438, 0.8455, 0.1433], ["O", "2i", 0.0735, 0.8571, 0.9487], ["O", "2i", 0.072, 0.5944, 0.4264], ["O", "2i", 0.0801, 0.092, 0.4226], ["O", "2i", 0.0821, 0.3019, 0.965], ["O", "2i", 0.089, 0.9488, 0.2612], ["O", "2i", 0.1031, 0.449, 0.2717], ["O", "2i", 0.118, 0.4592, 0.9522], ["O", "2i", 0.1445, 0.6567, 0.7263], ["O", "2i", 0.1638, 0.1541, 0.7305], ["O", "2i", 0.1662, 0.1951, 0.5344], ["O", "2i", 0.1776, 0.7015, 0.531], ["O", "2i", 0.231, 0.7267, 0.3737], ["O", "2i", 0.2364, 0.2292, 0.3798], ["O", "2i", 0.2882, 0.6249, 0.9729], ["O", "2i", 0.2947, 0.1163, 0.9672], ["O", "2i", 0.2918, 0.3515, 0.8421], ["O", "2i", 0.3104, 0.8588, 0.8375], ["O", "2i", 0.3465, 0.5232, 0.5952], ["O", "2i", 0.354, 0.0215, 0.5966], ["O", "2i", 0.3725, 0.1028, 0.1242], ["O", "2i", 0.3945, 0.5994, 0.1249], ["O", "2i", 0.3931, 0.873, 0.9899], ["O", "2i", 0.4006, 0.35, 0.994], ["O", "2i", 0.4076, 0.2095, 0.2406], ["O", "2i", 0.423, 0.7071, 0.2411], ["O", "2i", 0.4418, 0.8554, 0.6176], ["O", "2i", 0.4468, 0.3581, 0.6141], ["O", "2i", 0.4474, 0.4587, 0.739], ["O", "2i", 0.4832, 0.9582, 0.7366], ["O", "2i", 0.4963, 0.8149, 0.353], ["O", "2i", 0.4992, 0.6833, 0.6517]], "relaxed_in": "vdW-DF2", "starting_structure": "a measured one from the Crystallography Open Database", "before_relaxation": {"space_group": "P-1", "cell": {"a": 7.007, "b": 13.88, "c": 14.702, "alpha": 86.48, "beta": 88.99, "gamma": 83.46}, "sites": [["Ba", "2i", 0.0414, 0.1458, 0.2423], ["Ba", "2i", 0.0496, 0.6409, 0.242], ["Ba", "2i", 0.2122, 0.9055, 0.4539], ["Ba", "2i", 0.2159, 0.408, 0.4531], ["Ba", "2i", 0.428, 0.8879, 0.175], ["Ba", "2i", 0.4365, 0.3904, 0.172], ["Al", "2i", 0.0504, 0.5927, 0.965], ["Al", "2i", 0.0606, 0.1786, 0.9574], ["Al", "2i", 0.2824, 0.6418, 0.6267], ["Al", "2i", 0.2862, 0.1408, 0.6279], ["B", "2i", 0.0008, 0.6096, 0.7693], ["B", "2i", 0.009, 0.1146, 0.7731], ["B", "2i", 0.1579, 0.671, 0.4459], ["B", "2i", 0.1603, 0.1692, 0.4467], ["B", "2i", 0.2328, 0.3674, 0.932], ["B", "2i", 0.2532, 0.8631, 0.9257], ["B", "2i", 0.4165, 0.4451, 0.6478], ["B", "2i", 0.4184, 0.1189, 0.0344], ["B", "2i", 0.4239, 0.6253, 0.0346], ["B", "2i", 0.4251, 0.9444, 0.6487], ["B", "2i", 0.4297, 0.7249, 0.3384], ["B", "2i", 0.431, 0.2268, 0.3397], ["B", "2i", 0.4791, 0.3731, 0.8033], ["B", "2i", 0.4978, 0.1275, 0.1992], ["O", "2i", 0.0455, 0.3628, 0.1416], ["O", "2i", 0.0495, 0.8474, 0.1429], ["O", "2i", 0.0704, 0.8541, 0.9475], ["O", "2i", 0.0718, 0.5944, 0.4251], ["O", "2i", 0.0781, 0.0927, 0.4229], ["O", "2i", 0.0804, 0.3062, 0.963], ["O", "2i", 0.0959, 0.9496, 0.2626], ["O", "2i", 0.1057, 0.45, 0.2699], ["O", "2i", 0.1167, 0.4602, 0.9514], ["O", "2i", 0.1481, 0.6542, 0.7271], ["O", "2i", 0.1618, 0.1524, 0.731], ["O", "2i", 0.1637, 0.197, 0.5353], ["O", "2i", 0.1713, 0.7014, 0.5326], ["O", "2i", 0.2299, 0.7291, 0.3744], ["O", "2i", 0.2335, 0.2306, 0.3796], ["O", "2i", 0.2888, 0.6241, 0.9712], ["O", "2i", 0.2939, 0.117, 0.9666], ["O", "2i", 0.2939, 0.3541, 0.84], ["O", "2i", 0.3095, 0.8564, 0.8363], ["O", "2i", 0.3438, 0.5227, 0.5926], ["O", "2i", 0.3489, 0.0215, 0.5949], ["O", "2i", 0.373, 0.1035, 0.1245], ["O", "2i", 0.3898, 0.5997, 0.1251], ["O", "2i", 0.3916, 0.869, 0.9908], ["O", "2i", 0.3989, 0.3515, 0.9935], ["O", "2i", 0.407, 0.2103, 0.2415], ["O", "2i", 0.4196, 0.7079, 0.2417], ["O", "2i", 0.4431, 0.8547, 0.616], ["O", "2i", 0.448, 0.356, 0.6131], ["O", "2i", 0.4587, 0.4586, 0.7366], ["O", "2i", 0.4843, 0.9577, 0.7363], ["O", "2i", 0.4966, 0.8169, 0.3523], ["O", "2i", 0.4998, 0.6813, 0.6508]]}}, "measured": ["The calculation began from the structure of COD 1560698 (Chen et al., Journal of Solid State Chemistry, 2016, doi:10.1016/j.jssc.2016.10.014)."], "notes_on_the_results": {"notes": ["Relaxed Ba₆Al₄(B₆O₁₃)(B₆O₁₄)(BO₃)₂: space group P-1, 114 atoms in the primitive cell, 13.24 Å³ per atom, 3.55 g/cm³", "Neighbours: Ba1 has 9 O (8 at 2.77 to 3.02 and 1 at 3.40 Å) [1 more O at 3.57 Å]. Ba2 has 9 O at 2.70 to 3.30 Å [1 more O at 3.59 Å]. Ba3 and Ba4 have 10 O at 2.73 to 3.44 Å [more O from 4.00 Å]. Ba5 has 9 O at 2.68 to 3.27 Å [1 more O at 3.76 Å]. Ba6 has 9 O (8 at 2.74 to 2.98 and 1 at 3.38 Å) [1 more O at 3.80 Å]. Al1 has 5 O at 1.79 to 2.02 Å. Al2, Al3 and Al4 have 4 O at 1.75 to 1.80 Å [AlO₄ tetrahedron, angles 103 to 116°]. B1, B2, B3, B4, B6, B7, B8, B9 and B10 have 3 O at 1.35 to 1.43 Å. B5, B11, B12, B13 and B14 have 4 O at 1.44 to 1.53 Å. O1, O10, O20 and O21 have 1 B at 1.36 to 1.41 Å, 1 Al at 1.78 to 1.80 Å (B–O–Al 127 to 136°) and 2 Ba (1 at 2.92 to 3.03 and 1 at 3.38 to 3.44 Å). O2, O11 and O12 have 1 B at 1.40 to 1.43 Å, 1 Al at 1.75 to 1.77 Å (B–O–Al 131 to 138°) and 2 Ba at 2.91 to 3.27 Å. O3, O13, O16 and O17 have 1 B at 1.35 to 1.39 Å, 1 Al at 1.76 to 1.81 Å (B–O–Al 128 to 139°) and 1 Ba at 2.89 to 3.07 Å. O4, O5, O7 and O8 have 1 B at 1.35 to 1.36 Å and 3 Ba at 2.70 to 3.06 Å. O6 has 1 B at 1.53 Å, 2 Al at 1.79 and 2.02 Å and 1 Ba at 3.30 Å. O9 has 1 B at 1.51 Å and 2 Al at 1.89 and 1.91 Å. O14, O15, O22, O23, O26 and O27 have 2 B at 1.38 to 1.53 Å (120 to 130° apart) and 2 Ba at 2.68 to 3.09 Å. O18, O19, O24, O25, O28, O29, O30 and O31 have 2 B at 1.38 to 1.51 Å (118 to 125° apart) and 1 Ba at 2.76 to 2.98 Å. O32 and O33 have 1 B at 1.45 to 1.46 Å, 1 Al at 1.76 Å (B–O–Al 137°) and 2 Ba at 2.76 to 2.85 Å. The shortest Al–Al distance is 2.92 Å, Ba–B 3.21 Å and Ba–Al 3.63 Å.", "Formation energy: −3.021 eV per atom, from bcc Ba (space group Im-3m), fcc Al (space group Fm-3m), α-rhombohedral B (space group R-3m) and O₂ molecules.", "Magnetism: no moments survive from a start with parallel spins.", "Band gap (vdW-DF2): 4.19 eV, direct, at Γ."]}, "run_times": {"this_calculation": ["The learned potential PET-MAD, first guess at the structure, which DFT may not use (114 atoms): 1.8 min on 4 vCPUs (AMD EPYC).", "VASP, vdW-DF2 single point, 2 runs (114 atoms): 36 min (4 k-points, spin-polarised, light settings) and 38 min (16 k-points) on 32 vCPUs (AMD EPYC).", "The learned potential PET-OMat, finite-difference Hessian to precondition DFT's relaxation (114 atoms): 1.8 min on 4 vCPUs (AMD EPYC).", "VASP, vdW-DF2 relaxation (114 atoms, 4 k-points, 6 steps): 84 min on 32 vCPUs (AMD EPYC).", "VASP, vdW-DF2 single point with band energies (114 atoms, 8 k-points, bands at 41 k-points): 1.7 h on 32 vCPUs (AMD EPYC).", "Together these used 138 vCPU-hours."]}}